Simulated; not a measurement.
{"material": "amorphous Sr₀.₆Ta₀.₄O₁.₆ on monolayer MoS₂", "family": "amorphous insulators on monolayer channels", "design": {"channel": "MoS2", "host": "Sr", "guest": "Ta", "share": 0.4, "nitrogen": 0}, "what": "one periodic stack of amorphous Sr₀.₆Ta₀.₄O₁.₆ and monolayer MoS₂, with two interfaces", "formula": "Mo12Sr24Ta16H8O68S24", "method": "A stack is periodic, with one perfect trigonal prismatic sheet of 12 formula units between the two faces of a film of the insulator. The film was melted and quenched alone by the learned potential PET-MAD, with every mass set to 25 u, and four hydrogens on each face, which extra anions balance (two H₂O in an oxide). Restraints kept it within 21 Å, the anions apart, and each hydrogen on an anion near its face. That potential, with D3's dispersion, laid the sheet on the film and set the stack's height. Then r²SCAN+rVV10 relaxed its atoms for up to about eight steps at Γ, and r²SCAN at one other k-point lined up the sheet and the film's middle by the potentials at their atoms. The insulator's edges are medians over 6 cells of the glass alone, which PET-MAD quenched and r²SCAN relaxed. They are from PBE0 with 1/ε∞ of exact exchange, in one snapshot of PET-MAD's zero-point and 300 K vibrations. The sheet is cut from the 2H crystal, as r²SCAN+rVV10 relaxes that. Its edges are the free sheet's in HSE06, each moved as spin–orbit coupling moves r²SCAN's. The code is our DFT code, but for the crystal, the spin–orbit shifts and the glass's ε∞, which are VASP's.", "check_against_measurements": {"summary": "This method failed its check, against 20 barriers for holes by photoemission on MoS₂ and WS₂ of one or more layers. A change of insulator was 1.31 eV off (root mean square), where 0.5 was allowed and predicting no change gives 1.28. The values were 1.0 eV off, and the worst, one each of TiO₂ and ZnO, 2.5 eV. Three changes of channel on silica were 0.95 eV off, against 0.57. Six conduction edges by internal photoemission were from 0.4 eV too low to 1.4 eV too high. These figures are from before hydrogen was tethered to the anions in the melt. The channel's gap, which the barrier for electrons subtracts, is unchecked, as are the density, the permittivity and the bonds.", "properties": {}}, "caveats": ["The barriers rest on the dipoles of the film's faces, which the potential and the assumed amount of hydrogen set, and the standard errors leave that out. The potential feels no long-range field, and nothing keeps a film unpolarised. So a stack's barriers are for the film's middle, between faces whose own can differ by 2 eV. An insulator that is grown on a sheet may meet it quite differently, and its screening of the sheet's gap isn't included.", "A stack has a gap if r²SCAN gives it over 0.3 eV at its one k-point. The others are averaged in, and the mean is unsound if they are the majority.", "By our own rule, a cell is partly crystallised if its cations' strongest Bragg peak is over half a perfect crystal's. Glassy ones have 0.15 to 0.4 of it, and some lie between.", "The hybrid's gaps of these glasses can miss those of real films by about 2 eV either way. Silica's is 9.9 eV against a measured 8.9 (Afanas'ev and Stesmans, 2000).", "The quick quench leaves defects in some films, such as molecules of water, or silicon with under four anions."], "this_stack": {"electron_barrier_ev": 3.835, "hole_barrier_ev": 0.241, "r2scan_gap_at_one_k_point_ev": 0.976}, "mean_of_all_stacks": {"electron_barrier_ev": 3.399, "hole_barrier_ev": 0.674, "percent_with_a_gap": 100.0}, "partly_crystallised": false, "strongest_bragg_peak_of_the_cations": 0.468, "closest_pair_across_without_hydrogen": {"atoms": "S–O", "angstrom": 3.07}, "hydrogens_on_no_anion": 0, "oxygens_with_two_or_more_hydrogens": 1, "quench_ps": 14.7, "structure_from_learned_potential": {"lattice_angstrom": [[11.0, 0.0, 0.0], [-5.5, 9.526, 0.0], [0.0, 0.0, 24.922]], "sites_fractional": [["Mo", 0.1545, 0.6634, 0.0546], ["S", 0.8218, 0.331, 0.9926], ["S", 0.8223, 0.3316, 0.1172], ["Mo", 0.3222, 0.9968, 0.0538], ["S", 0.9881, 0.6636, 0.992], ["S", 0.9889, 0.6644, 0.1171], ["Mo", 0.1538, 0.163, 0.0539], ["S", 0.8204, 0.83, 0.9932], ["S", 0.8204, 0.8293, 0.1168], ["Mo", 0.3205, 0.498, 0.0542], ["S", 0.9852, 0.164, 0.9936], ["S", 0.9885, 0.1646, 0.1172], ["Mo", 0.4867, 0.8295, 0.0549], ["S", 0.1539, 0.4972, 0.9923], ["S", 0.1554, 0.4985, 0.1173], ["Mo", 0.487, 0.3298, 0.054], ["S", 0.1547, 0.996, 0.9919], ["S", 0.1568, 0.9977, 0.1155], ["Mo", 0.6526, 0.6627, 0.0548], ["S", 0.3201, 0.3306, 0.9915], ["S", 0.3186, 0.3299, 0.1154], ["Mo", 0.8193, 0.9968, 0.0556], ["S", 0.488, 0.6644, 0.9923], ["S", 0.4869, 0.6632, 0.1171], ["Mo", 0.6541, 0.1647, 0.0551], ["S", 0.3212, 0.8292, 0.9921], ["S", 0.3207, 0.8309, 0.1168], ["Mo", 0.822, 0.4976, 0.0547], ["S", 0.4886, 0.1642, 0.9917], ["S", 0.4862, 0.1634, 0.1168], ["Mo", 0.9884, 0.8296, 0.0545], ["S", 0.6549, 0.4978, 0.9923], ["S", 0.654, 0.4967, 0.1168], ["Mo", 0.9887, 0.3324, 0.0551], ["S", 0.6528, 0.9976, 0.9936], ["S", 0.6524, 0.9972, 0.1174], ["O", 0.9737, 0.4937, 0.6428], ["O", 0.4272, 0.0407, 0.8484], ["O", 0.4425, 0.3777, 0.2279], ["O", 0.196, 0.7015, 0.3143], ["O", 0.3097, 0.675, 0.4929], ["Sr", 0.091, 0.855, 0.3082], ["Sr", 0.8846, 0.4446, 0.5464], ["O", 0.2159, 0.3486, 0.7911], ["O", 0.0457, 0.0691, 0.882], ["Sr", 0.663, 0.5829, 0.7708], ["Sr", 0.9906, 0.2408, 0.7342], ["O", 0.6125, 0.4173, 0.6867], ["O", 0.7048, 0.316, 0.6164], ["O", 0.9851, 0.7025, 0.3938], ["Ta", 0.3382, 0.5442, 0.7949], ["O", 0.0147, 0.437, 0.3625], ["Sr", 0.019, 0.8667, 0.4794], ["O", 0.0848, 0.1184, 0.5418], ["Sr", 0.3504, 0.3473, 0.692], ["Ta", 0.3335, 0.0413, 0.6604], ["O", 0.8039, 0.3051, 0.733], ["O", 0.9544, 0.9076, 0.627], ["Sr", 0.036, 0.7318, 0.6171], ["O", 0.1184, 0.2094, 0.6572], ["O", 0.7464, 0.9542, 0.8829], ["Sr", 0.3355, 0.7439, 0.6926], ["O", 0.3454, 0.0272, 0.3261], ["Ta", 0.8119, 0.4334, 0.6833], ["Ta", 0.7949, 0.6289, 0.3826], ["O", 0.9766, 0.0829, 0.3308], ["O", 0.3722, 0.6349, 0.3776], ["O", 0.2631, 0.9501, 0.5883], ["O", 0.736, 0.7866, 0.7143], ["O", 0.6891, 0.0024, 0.2427], ["O", 0.2711, 0.9435, 0.4785], ["Ta", 0.9814, 0.0859, 0.6093], ["O", 0.2629, 0.6954, 0.5985], ["O", 0.5398, 0.6333, 0.278], ["O", 0.559, 0.5391, 0.3898], ["O", 0.5645, 0.6232, 0.5038], ["Ta", 0.5451, 0.4709, 0.4681], ["Sr", 0.1356, 0.2299, 0.2585], ["Sr", 0.5594, 0.1539, 0.7639], ["O", 0.2639, 0.66, 0.7981], ["O", 0.7989, 0.7897, 0.4296], ["O", 0.6733, 0.916, 0.3652], ["Ta", 0.8461, 0.9415, 0.3768], ["Ta", 0.5881, 0.4121, 0.606], ["O", 0.5256, 0.3435, 0.8114], ["O", 0.9174, 0.0659, 0.4403], ["Sr", 0.1541, 0.2451, 0.4052], ["Ta", 0.3423, 0.0303, 0.4047], ["O", 0.7662, 0.5783, 0.5951], ["Sr", 0.2687, 0.1626, 0.823], ["O", 0.9576, 0.315, 0.2575], ["O", 0.0447, 0.0554, 0.7787], ["O", 0.07, 0.346, 0.4787], ["Ta", 0.9234, 0.1743, 0.5055], ["O", 0.8369, 0.7874, 0.3289], ["O", 0.2409, 0.4852, 0.2839], ["O", 0.9572, 0.2528, 0.578], ["O", 0.3284, 0.3335, 0.3322], ["Ta", 0.6814, 0.9175, 0.7096], ["O", 0.7456, 0.4777, 0.3378], ["Ta", 0.8931, 0.9738, 0.8274], ["Sr", 0.3249, 0.1537, 0.5287], ["O", 0.7422, 0.51, 0.4485], ["Ta", 0.0848, 0.512, 0.2962], ["Sr", 0.7613, 0.8324, 0.2426], ["O", 0.8112, 0.992, 0.5522], ["O", 0.0736, 0.6977, 0.5223], ["O", 0.0265, 0.97, 0.234], ["O", 0.4055, 0.8988, 0.4038], ["Sr", 0.6818, 0.7481, 0.5938], ["Ta", 0.4206, 0.5326, 0.3339], ["O", 0.4171, 0.5766, 0.7272], ["O", 0.8505, 0.794, 0.817], ["O", 0.4866, 0.2138, 0.4176], ["O", 0.3327, 0.133, 0.7267], ["Sr", 0.5445, 0.8174, 0.4553], ["O", 0.4905, 0.6192, 0.8403], ["Ta", 0.7567, 0.189, 0.2618], ["O", 0.4027, 0.2209, 0.6198], ["O", 0.4877, 0.9267, 0.5322], ["Sr", 0.6589, 0.0795, 0.594], ["O", 0.5334, 0.898, 0.7553], ["Sr", 0.17, 0.6488, 0.418], ["O", 0.9807, 0.5812, 0.2514], ["Ta", 0.2923, 0.8077, 0.5375], ["O", 0.6619, 0.2609, 0.2273], ["O", 0.8716, 0.6021, 0.7202], ["O", 0.1598, 0.0188, 0.4018], ["O", 0.5653, 0.3636, 0.5282], ["O", 0.4733, 0.4957, 0.6087], ["Sr", 0.5214, 0.2769, 0.3065], ["Sr", 0.4934, 0.8534, 0.8501], ["Sr", 0.9887, 0.8528, 0.7261], ["O", 0.7971, 0.0348, 0.7804], ["O", 0.1955, 0.8633, 0.6895], ["O", 0.8299, 0.0686, 0.6667], ["Sr", 0.2677, 0.4786, 0.5464], ["O", 0.5708, 0.8456, 0.6485], ["Sr", 0.4624, 0.8788, 0.3147], ["O", 0.3498, 0.3574, 0.4709], ["O", 0.4949, 0.0401, 0.6715], ["O", 0.7772, 0.21, 0.4939], ["Sr", 0.7574, 0.306, 0.4073], ["O", 0.6762, 0.1685, 0.3282], ["H", 0.4783, 0.4777, 0.2368], ["H", 0.8934, 0.5133, 0.2351], ["H", 0.0568, 0.9573, 0.1993], ["H", 0.486, 0.3779, 0.1942], ["H", 0.4566, 0.0879, 0.8824], ["H", 0.0263, 0.0893, 0.9176], ["H", 0.753, 0.9211, 0.918], ["H", 0.5552, 0.3675, 0.8481]]}, "structure_after_r2scan": {"lattice_angstrom": [[11.0, 0.0, 0.0], [-5.5, 9.526, 0.0], [0.0, 0.0, 24.922]], "sites_fractional": [["Mo", 0.162, 0.7095, 0.0557], ["S", 0.8297, 0.3779, 0.9927], ["S", 0.8288, 0.3765, 0.1183], ["Mo", 0.3297, 0.043, 0.0549], ["S", 0.9958, 0.7098, 0.9928], ["S", 0.9959, 0.7097, 0.1186], ["Mo", 0.1621, 0.2096, 0.0547], ["S", 0.8292, 0.8756, 0.9938], ["S", 0.8283, 0.8761, 0.118], ["Mo", 0.3283, 0.5435, 0.0549], ["S", 0.994, 0.2101, 0.9934], ["S", 0.9957, 0.2095, 0.1181], ["Mo", 0.4959, 0.8768, 0.0557], ["S", 0.1616, 0.5436, 0.9926], ["S", 0.1625, 0.5432, 0.1185], ["Mo", 0.4946, 0.3761, 0.055], ["S", 0.1631, 0.0423, 0.9925], ["S", 0.1648, 0.0448, 0.1174], ["Mo", 0.661, 0.709, 0.0556], ["S", 0.3285, 0.3767, 0.9919], ["S", 0.327, 0.3766, 0.1172], ["Mo", 0.8277, 0.0431, 0.0556], ["S", 0.496, 0.7107, 0.9925], ["S", 0.4946, 0.7093, 0.1184], ["Mo", 0.6628, 0.2108, 0.0551], ["S", 0.3291, 0.8754, 0.9926], ["S", 0.3292, 0.8768, 0.1183], ["Mo", 0.8292, 0.5435, 0.0556], ["S", 0.4958, 0.2101, 0.9922], ["S", 0.4958, 0.2092, 0.1172], ["Mo", 0.9966, 0.8763, 0.0557], ["S", 0.6621, 0.5432, 0.9928], ["S", 0.6614, 0.5425, 0.1182], ["Mo", 0.9957, 0.3775, 0.0557], ["S", 0.6615, 0.0435, 0.9928], ["S", 0.6621, 0.0449, 0.118], ["O", 0.9676, 0.4861, 0.6419], ["O", 0.4316, 0.046, 0.8497], ["O", 0.4528, 0.3511, 0.2235], ["O", 0.1843, 0.671, 0.3101], ["O", 0.2931, 0.6417, 0.4948], ["Sr", 0.0896, 0.8349, 0.3129], ["Sr", 0.8687, 0.433, 0.5446], ["O", 0.213, 0.3464, 0.7928], ["O", 0.0421, 0.0788, 0.8833], ["Sr", 0.668, 0.59, 0.7673], ["Sr", 0.9933, 0.2558, 0.734], ["O", 0.6075, 0.4119, 0.6882], ["O", 0.6984, 0.31, 0.6176], ["O", 0.9806, 0.6712, 0.3954], ["Ta", 0.3428, 0.5393, 0.7994], ["O", 0.0042, 0.4036, 0.355], ["Sr", 0.0184, 0.8366, 0.4774], ["O", 0.0919, 0.1335, 0.5421], ["Sr", 0.3462, 0.3392, 0.6951], ["Ta", 0.3333, 0.031, 0.6618], ["O", 0.8034, 0.3131, 0.7357], ["O", 0.0074, 0.9454, 0.6353], ["Sr", 0.0372, 0.7266, 0.6197], ["O", 0.1242, 0.2511, 0.6519], ["O", 0.7415, 0.956, 0.8837], ["Sr", 0.3439, 0.7366, 0.6941], ["O", 0.3418, 0.9996, 0.3267], ["Ta", 0.808, 0.4324, 0.6825], ["Ta", 0.7901, 0.5989, 0.3825], ["O", 0.9693, 0.0486, 0.3316], ["O", 0.3614, 0.6012, 0.3742], ["O", 0.2772, 0.9366, 0.5902], ["O", 0.7543, 0.8047, 0.7159], ["O", 0.6812, 0.9711, 0.2366], ["O", 0.2781, 0.9293, 0.4817], ["Ta", 0.9903, 0.0971, 0.6111], ["O", 0.2622, 0.6754, 0.6013], ["O", 0.5342, 0.5986, 0.2751], ["O", 0.5547, 0.5119, 0.3872], ["O", 0.5575, 0.5983, 0.501], ["Ta", 0.5389, 0.4443, 0.4673], ["Sr", 0.1235, 0.1954, 0.2606], ["Sr", 0.5599, 0.1602, 0.7636], ["O", 0.2717, 0.6579, 0.7985], ["O", 0.795, 0.7611, 0.4304], ["O", 0.6631, 0.8835, 0.3637], ["Ta", 0.8362, 0.9127, 0.3793], ["Ta", 0.5801, 0.4056, 0.6076], ["O", 0.5168, 0.3527, 0.8105], ["O", 0.9053, 0.0394, 0.4416], ["Sr", 0.1463, 0.2147, 0.4057], ["Ta", 0.3397, 0.0014, 0.4066], ["O", 0.7559, 0.5739, 0.5958], ["Sr", 0.2662, 0.1604, 0.8238], ["O", 0.9474, 0.2799, 0.2515], ["O", 0.0452, 0.0597, 0.7792], ["O", 0.0549, 0.3288, 0.4696], ["Ta", 0.9186, 0.1643, 0.5047], ["O", 0.8319, 0.758, 0.3308], ["O", 0.2346, 0.455, 0.2794], ["O", 0.9582, 0.2626, 0.5727], ["O", 0.3188, 0.3019, 0.3305], ["Ta", 0.6904, 0.9273, 0.7093], ["O", 0.7441, 0.4504, 0.3367], ["Ta", 0.8923, 0.9817, 0.8268], ["Sr", 0.3165, 0.1361, 0.5316], ["O", 0.7346, 0.4791, 0.4484], ["Ta", 0.0789, 0.4833, 0.2901], ["Sr", 0.7567, 0.8043, 0.2471], ["O", 0.8214, 0.9923, 0.5583], ["O", 0.0717, 0.6816, 0.5262], ["O", 0.0213, 0.937, 0.2337], ["O", 0.3833, 0.856, 0.4028], ["Sr", 0.6588, 0.7372, 0.5875], ["Ta", 0.4145, 0.5009, 0.3315], ["O", 0.4347, 0.5742, 0.7341], ["O", 0.8493, 0.8006, 0.8196], ["O", 0.4924, 0.183, 0.4144], ["O", 0.3228, 0.1198, 0.7285], ["Sr", 0.5239, 0.7758, 0.4518], ["O", 0.4837, 0.6109, 0.8498], ["Ta", 0.7472, 0.1568, 0.2566], ["O", 0.3955, 0.2113, 0.6224], ["O", 0.4896, 0.8863, 0.5331], ["Sr", 0.6499, 0.0703, 0.5915], ["O", 0.54, 0.9009, 0.7555], ["Sr", 0.1555, 0.5992, 0.4175], ["O", 0.9787, 0.547, 0.2399], ["Ta", 0.2912, 0.7826, 0.5391], ["O", 0.6515, 0.2298, 0.2222], ["O", 0.8723, 0.6086, 0.7153], ["O", 0.1571, 0.9895, 0.4023], ["O", 0.557, 0.3467, 0.5305], ["O", 0.463, 0.4864, 0.6101], ["Sr", 0.5149, 0.2465, 0.3083], ["Sr", 0.4931, 0.8535, 0.8477], ["Sr", 0.0056, 0.8584, 0.7304], ["O", 0.8007, 0.0485, 0.781], ["O", 0.2022, 0.8507, 0.6916], ["O", 0.8381, 0.0797, 0.6667], ["Sr", 0.2316, 0.4437, 0.5573], ["O", 0.5774, 0.8472, 0.6492], ["Sr", 0.4495, 0.8478, 0.3138], ["O", 0.3461, 0.325, 0.4658], ["O", 0.5002, 0.0421, 0.6739], ["O", 0.7636, 0.1866, 0.4937], ["Sr", 0.7586, 0.2759, 0.4042], ["O", 0.6717, 0.138, 0.3237], ["H", 0.4877, 0.4502, 0.2333], ["H", 0.8888, 0.4743, 0.2272], ["H", 0.0567, 0.9187, 0.2012], ["H", 0.5213, 0.3481, 0.2001], ["H", 0.4759, 0.1044, 0.8806], ["H", 0.0155, 0.1054, 0.916], ["H", 0.7461, 0.904, 0.914], ["H", 0.5394, 0.4066, 0.8434]]}, "definitions": "The barrier for holes is the channel's valence edge less the insulator's, and that for electrons is the insulator's conduction edge less the channel's. By our own rule, the glass's valence edge passes over one filled level for every 20 anions, which in oxides usually puts it 0.2 to 0.7 eV under the highest, and with nitrogen can put it further. Its conduction edge passes over up to as many empty levels that are spread over fewer than ten atoms.", "run_times": ["r²SCAN and HSE06 on the channel in our DFT code, 2 runs (3 to 12 atoms): 8 to 30 s each on 16 vCPUs (AMD EPYC, Intel Xeon).", "melt, quench and vibrations of the glass with PET-MAD, 6 runs (104 atoms): 2,223 to 2,954 s each on 4 vCPUs (AMD EPYC).", "r²SCAN relaxation of the glass in our DFT code, 6 runs (104 atoms): 167 to 684 s each on 16 vCPUs (AMD EPYC).", "levels of the glass in our DFT code, once with HSE06 and twice with dielectric-dependent PBE0, 6 runs (104 atoms): 292 to 450 s each on 16 vCPUs (AMD EPYC).", "melt and quench of the film with PET-MAD, 16 runs (116 atoms): 788 to 2,060 s each on 4 vCPUs (AMD EPYC, Intel Xeon).", "relaxation of the sheet on the film with PET-MAD and D3, 16 runs (152 atoms): 304 to 1,054 s each on 4 vCPUs (AMD EPYC, Intel Xeon).", "r²SCAN+rVV10 relaxation of the stack in our DFT code, 16 runs (152 atoms): 74 to 151 s each on 16 vCPUs (AMD EPYC, Intel Xeon)."]}